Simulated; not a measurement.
{"film": "amorphous In–Ga–Zn oxide (In:Ga:Zn = 2:1:3)", "defect": "an oxygen vacancy", "method": "Plane-wave PAW DFT in VASP 6.6.1, with the potentials In_d, Ga_d_GW, Zn, O and H, at 450 eV, in a periodic amorphous cell of about 72 metal atoms, made self-consistent at the one k-point (¼, ¼, ¼). Each run begins with a rough one in PBEsol, which in a charged cell gives a BRMIX warning, as it starts from neutral atoms. Every run is a single point at a structure that r²SCAN relaxed in our DFT code, in a cell that a learned potential had quenched. A defect's structure is a minimum from a search about one site. It needn't be the lowest there, nor its charge the stable one. The cell has one defect for about 100 O, and a uniform background cancels any charge. Its O are matched to the perfect film's by the least movement, which also names any vacant site, and a distance from the defect is from the nearest of that site and its H. r²SCAN and LAK are meta-GGAs, and HSE06 is a screened hybrid. A shift is a core electron's binding energy, as XPS sees it, less its element's mean in the perfect cell. An initial-state shift has no hole, and is that of the depth of r²SCAN's 1s level, for the metals too. A shift with the hole comes from the cost in total energy of taking an electron from one atom's O 1s, In 3d, Ga 2p or Zn 2p shell and out of the cell, while the valence electrons relax, without spin, and the atoms and the other core electrons are held. That cost less the 1s level's depth is set against its mean over eight O, or two atoms of that metal, drawn at random from the perfect cell, and the difference is added to the initial-state shift. A defect's cell is aligned with the perfect one on the levels of the half of the atoms that lie furthest from the defect. The atoms described are any hydroxyl's O, the nearest metal to any H on metal and, where electrons are trapped, the nearby metal or pair of metals whose spheres gain most s electrons in r²SCAN. Beside an H, those must also match the metals that hold the electrons in our DFT code. If that leaves no O or no metal, the most changed one is added, which is that within 4 Å whose 1s level the defect moves most, up or down. In, Ga and Zn count as bonded to O within 2.65, 2.35 and 2.5 Å, and to H within 2.45, 2.2 and 2.25, and H to O within 1.3.", "film's_making": "The film is modelled by 7 cubic, periodic and stoichiometric cells of 162 atoms, with no surface and no hydrogen of their own. A learned potential cooled each from a melt, at 10 K/ps from 1,900 to 700 K, at no pressure. 3 more of this film's cells were dropped for beginning to crystallise. r²SCAN relaxed the cells to zero pressure, though a cube keeps a shear stress of about 1 GPa, and aged them: it put a vacancy (neutral, and +2) or a proton at each O, or a hydride beside each metal atom, relaxed, undid that and relaxed again, and kept any form that was over 0.04 eV lower with no O–O or metal–metal bond. A wider search can still find lower ones. A sputtered or ALD film isn't made so, and its structure may differ.", "known_errors": "An initial-state shift can have the wrong sign beside a defect: in our first 450 or so defects, r²SCAN's hole added 0.4 to 1.0 eV at a hydroxyl, and took 0.3 to 1.0 eV from a metal with trapped electrons, 0.2 ± 0.1 from a hydride's metal and 0.1 ± 0.2 from an O beside a vacancy. Beside a charged defect that was alone, with no free carriers, the shifts would be roughly 0.2 eV higher for each positive charge and lower for each negative one, which can be 100% of them, and that isn't added. The few drawn atoms leave the zero of the shifts with a hole unsure by about 0.04 eV, or 8% of a shift of 0.5 eV. In five defects' cells, a cutoff of 600 eV or four k-points moved r²SCAN's shifts by at most 0.01 eV, or 2% of their mean size. Between gases, such shifts were within about 5% of those of PySCF with all electrons, though each metal had only two or three gases. No larger cell was tried, and no second code has repeated a film.", "lab_check": "Against hydroxyls' measured O 1s shifts in eight crystalline hydroxides and oxyhydroxides, r²SCAN's were 14% (0.16 eV) off on average, mostly too small, which passes our bar of 25%. LAK's and HSE06's were 12% off. In amorphous InGaZnO₄, ZnGa₂O₄ and ZnAl₂O₄, seven separations of O 1s from a metal's line, less the same in that metal's own oxide, were 92% (0.23 eV) off in r²SCAN, which misses that bar, though the sources themselves scatter by 0.1 to 0.3 eV. The shifts of metal–metal bonds in GaSe and InSe had the right sign and were 33% too small, but are too few for a test. No shift at a vacancy or a hydride was checked.", "series": "XPS shifts: oxygen vacancies in amorphous In–Ga–Zn oxide (In:Ga:Zn = 2:1:3)", "cell": {"name": "cell 4, site 84", "atoms_with_no_defect": "In24 Ga12 Zn36 O90", "side_Å": 12.63, "film's_density_g/cm³": 6.06}, "charge": "+2", "metals_about_the_vacant_site_in_the_perfect_film": "InGaZn2", "atoms_within_4_Å_of_the_defect_or_described_below,_by_their_numbers_in_this_cell,_xyz_in_Å": "the vacant site: 0.00 0.00 0.00; Zn 42: 1.55 0.65 -1.26; O 84: -1.85 -0.39 -1.24; Zn 59: -0.15 0.43 2.23; In 14: -0.56 -2.04 -1.05; Ga 32: -1.48 1.40 -1.28; O 75: 0.95 -1.03 -2.11; O 132: 0.20 2.09 -1.48; O 123: 0.05 2.32 1.68; O 151: -2.17 0.44 1.90; O 143: -0.17 -1.59 2.47; O 146: 2.43 1.73 0.13; Zn 57: -2.44 -1.56 1.64; O 81: -1.68 -2.87 0.50; Zn 51: 1.09 3.22 0.28; O 91: 3.25 -1.24 -0.01; O 142: 0.86 -3.44 -0.14; O 94: -2.89 2.08 -0.27; O 155: 1.67 0.20 3.18; Zn 56: 2.99 0.99 1.86; Zn 43: 3.02 -1.22 -1.92; Zn 44: -3.77 0.36 0.60; Zn 53: -0.15 -3.55 1.54; Zn 41: 2.58 -2.91 0.68", "about_this_form": ["A wider search in r²SCAN has since found a lower form at this site and charge."], "atoms": [{"line": "O 1s of atom 75", "is": "the most changed O within 4 Å", "neighbours_(and_how_many_O_each_metal_has)": "Zn at 1.98 Å (4 O), Zn at 1.98 Å (4 O), Zn at 2.09 Å (4 O), In at 2.10 Å (5 O)", "from_the_defect_Å": 2.54, "in_the_perfect_film": "Zn at 1.90 Å (4 O), Zn at 1.93 Å (4 O), In at 2.11 Å (6 O)", "moved_from_there_Å": 0.38, "initial-state_shift_in_r²SCAN_eV": 0.32, "of_which_the_change_from_the_perfect_film_eV": 1.1, "shift_with_the_hole_eV": {"r²SCAN": 0.34, "LAK": 0.34, "HSE06": 0.34}}, {"line": "Zn 2p of atom 59", "is": "the most changed metal within 4 Å", "neighbours": "O at 1.98, 2.04, 2.05 and 2.07 Å; nearest metal Ga at 2.86 Å", "from_the_defect_Å": 2.27, "in_the_perfect_film": "O at 1.95, 2.07, 2.10, 2.14 and 2.16 Å; nearest metal Ga at 2.91 Å", "moved_from_there_Å": 0.32, "initial-state_shift_in_r²SCAN_eV": 0.71, "of_which_the_change_from_the_perfect_film_eV": 0.99, "shift_with_the_hole_eV": {"r²SCAN": 0.6, "LAK": 0.65, "HSE06": 0.65}}], "other_atoms_within_4_Å": {"columns": "the atom (and its neighbours), its distance from the defect in Å, its initial-state shift in r²SCAN, and the change in that from the perfect film, in eV", "rows": ["Zn 42 (4 O, was 5 O) 2.10 0.50 0.85", "O 84 (In2Ga) 2.26 0.35 0.89", "In 14 (5 O, was 6 O) 2.36 -0.16 0.59", "Ga 32 (4 O, was 5 O) 2.41 0.53 0.47", "O 132 (Ga2Zn2) 2.57 1.23 0.99", "O 123 (InZn3) 2.86 0.17 0.33", "O 151 (Zn4) 2.92 0.13 0.34", "O 143 (GaZn4) 2.95 0.19 0.34", "O 146 (Zn4) 2.99 0.01 0.43", "Zn 57 (5 O) 3.33 -0.22 0.06", "O 81 (InZn3) 3.37 -0.36 0.25", "Zn 51 (5 O) 3.41 0.21 0.32", "O 91 (InZn2, was InZn3) 3.48 -0.60 -0.15", "O 142 (InZn3) 3.55 0.04 0.17", "O 94 (InGa2Zn) 3.56 1.02 0.35", "O 155 (InGaZn2) 3.60 -0.03 0.16", "Zn 56 (4 O) 3.66 -0.11 0.27", "Zn 43 (4 O) 3.78 -0.01 0.26", "Zn 44 (4 O) 3.83 0.42 0.16", "Zn 53 (4 O) 3.88 0.06 0.15", "Zn 41 (4 O) 3.95 -0.27 -0.04"]}, "initial-state_shifts_in_r²SCAN_of_the_cell's_89_O": {"mean_change_from_the_perfect_film_of_the_12_within_4_Å_eV": 0.43, "greatest_eV": {"here": 1.23, "at_the_same_sites_in_the_perfect_film": 0.77}, "number_over_+0.8_eV": {"here": 4, "at_the_same_sites_in_the_perfect_film": 0}}, "rough_addition_to_the_shifts_beside_the_defect_if_it_were_alone,_with_no_background_or_free_carriers,_as_a_point_charge_in_the_film's_calculated_static_permittivity_eV": 0.37, "mean_seconds_for_one_hole_on_16_vCPUs,_with_the_last_two_starting_from_r²SCAN's_orbitals": {"the start in PBEsol": 243, "r²SCAN": 424, "LAK": 478, "HSE06": 2594}, "run_times": ["r²SCAN ground state, with core levels and field gradients, in VASP, 2 runs (161 to 162 atoms): 621 to 672 s each on 16 vCPUs (Intel Xeon).", "single points with a core hole in r²SCAN, then LAK, then HSE06, in VASP, 2 runs (161 atoms): 2,960 to 4,522 s each on 16 vCPUs (AMD EPYC).", "LAK ground state, with core levels and field gradients, in VASP (161 atoms): 652 s on 16 vCPUs (Intel Xeon).", "HSE06 ground state, with core levels and field gradients, in VASP (161 atoms): 2,064 s on 16 vCPUs (Intel Xeon)."]}